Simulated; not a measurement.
{"material": "amorphous SiO₂/largely crystalline HfO₂ with an oxide layer of 50% Ac and 50% Zr", "family": "dipole layers between amorphous silica and largely crystalline hafnia", "design": {"dopant": "Zr", "codopant": "Ac", "share": 50}, "added_cations_1e14_per_cm2": {"Ac": 3.63, "Zr": 3.63}, "method": "Learned potentials made this structure. NEP89 quenched the two films, and PET-MAD relaxed them, and then, with every mass set to 25 u, melted the middle of the stack at 5000 K, held it at 3200 K for 4.5 ps, cooled it to 1400 K in 9 ps and then to 100 K, and relaxed it. r²SCAN at 500 eV (PAW, Γ point, dipole correction) then relaxed it for up to 12 steps, towards 0.12 eV/Å. Atoms tagged 0 stayed where the potentials put them, and those tagged 2 moved as one body. The undoped stacks' and crystalline oxides' values were calculated beforehand in the DFT code, with the same PAW files. A threshold shift is the vacuum step of a blank, which is the same stack with a layer of HfO₂, less this stack's.", "check_against_measurements": "This method missed its check: for six elements, differences between mean shifts were 0.32 V off, where 0.25 was allowed and predicting no change gives 0.44. That supports a large change's direction, and not its size. The other quantities are unchecked. No measured shift was compared for Ac. No measured shift was compared for Zr.", "limits": "There is no silicon channel, gate metal or fixed charge, and the layer was put at the interface by hand. The potentials have no explicit long-range electrostatics. PET-MAD's energies favour large dipoles more than r²SCAN's do, so it probably exaggerates differences between layers. The slab's free faces can set its gap. The melt's height is fixed by an assumed volume for each oxide, which the added thickness mostly repeats.", "note": "This is one small glass. Its step scatters from glass to glass by 0.6 to 1.2 V, depending on the layer, so only the mean of many is a prediction. A state's shares are as the DFT code divides it among the atoms, and another division would give other shares.", "zero_of_the_shifts": "The blank only adds HfO₂ to HfO₂, which should shift nothing, yet its vacuum step lies 0.26 ± 0.05 V from that of the stack with no layer, for an unknown cause. So the zero of these shifts is unsure by about that much, and those from the blank were mostly more negative than the measured ones.", "threshold_shift_of_all_cells_V": {"mean": -0.488, "standard_error": 0.071, "cells": 126, "mean_from_the_stack_with_no_layer": -0.225}, "r2SCAN": {"vacuum_step_hafnia_less_silica_eV": -1.773, "slab_gap_eV": 4.081, "highest_filled_state_shares": {"O": 0.93, "Si": 0.02, "Hf": 0.01, "Zr": 0.01, "Ac": 0.04}, "lowest_empty_state_shares": {"O": 0.4, "Si": 0.0, "Hf": 0.6, "Zr": 0.0, "Ac": 0.0}, "threshold_shift_V": -0.613, "largest_force_left_eV_per_angstrom": 0.089, "dopants": {"Ac": {"effective_coordination_number": 5.63, "oxygen_bond_angstrom": 2.533, "share_of_its_oxygens_on_Si": 0.18, "share_of_its_oxygens_on_Hf": 0.65}, "Zr": {"effective_coordination_number": 4.58, "oxygen_bond_angstrom": 2.048, "share_of_its_oxygens_on_Si": 0.44, "share_of_its_oxygens_on_Hf": 0.31}}, "Si_O_Si_bridges": 43, "oxygens_on_one_Si": 10, "O_O_bonds": 0}, "structure_from_the_learned_potentials": {"cell_angstrom": [10.5, 10.5, 30.0], "elements": "O Si Si Si O O O Si O O O Si Si O Si O Si Si Si O Si O O Si O O O Si Si O O O O O Si O O Si O O Si O O O O Si O O Si O O O O Si O Si O O O Si Si O O Si O O O O O O O O Hf O O Hf O O O O Hf O O Hf Hf O Hf O O O Hf O Hf O O O O O Hf O Hf O O O Hf O O Hf O O Hf Hf O O Hf O O O O Hf Hf O O O O Hf O Hf O O Hf O O O Hf O O O Hf O Hf O O Hf Zr O Zr Zr O O O O Ac O Ac O Zr O O O O O O Ac Ac O", "tags": "1110001111100100011011100101100111000101100000110010101100000111001000012121221112122112221111122121211122121111212222112211112222121122222211211111111111111111111111", "positions_angstrom": [[2.282, 5.978, 10.997], [4.438, 6.002, 13.501], [6.397, 7.372, 9.418], [1.159, 3.825, 6.174], [6.919, 7.622, 6.19], [6.469, 1.469, 6.412], [10.046, 3.928, 10.011], [9.512, 2.566, 10.754], [1.948, 9.135, 13.117], [8.164, 9.926, 11.013], [4.442, 5.886, 17.612], [8.874, 3.632, 6.5], [10.361, 4.846, 8.675], [4.053, 4.755, 12.544], [3.841, 4.795, 5.978], [1.033, 4.197, 7.761], [7.846, 0.888, 7.089], [7.443, 0.67, 10.248], [4.676, 9.871, 10.145], [4.77, 3.497, 5.579], [7.314, 6.503, 12.282], [10.111, 1.176, 10.197], [3.838, 10.12, 11.529], [8.081, 8.376, 7.074], [1.217, 0.791, 8.411], [7.888, 7.956, 12.743], [1.856, 8.238, 7.592], [2.311, 10.281, 12.036], [0.489, 10.486, 9.562], [8.982, 2.022, 6.793], [10.392, 9.069, 9.044], [8.271, 5.332, 12.901], [5.37, 8.406, 10.145], [5.92, 6.474, 13.106], [2.26, 1.358, 7.308], [3.602, 4.779, 7.577], [3.718, 9.927, 8.802], [8.982, 9.033, 12.155], [2.317, 4.683, 5.386], [7.929, 2.163, 10.813], [3.08, 4.601, 11.261], [7.567, 8.204, 8.633], [1.594, 2.268, 6.16], [10.159, 4.002, 5.548], [4.715, 6.122, 5.657], [6.066, 3.047, 6.462], [3.339, 7.189, 13.422], [5.823, 0.513, 10.273], [0.318, 7.854, 8.068], [0.245, 6.421, 8.841], [1.476, 10.004, 10.718], [8.157, 9.908, 6.533], [1.046, 3.115, 14.27], [4.162, 3.597, 8.52], [10.105, 2.734, 12.293], [3.536, 5.87, 16.298], [7.372, 3.883, 5.938], [3.384, 2.216, 8.121], [7.768, 0.681, 8.674], [3.17, 9.232, 7.425], [5.41, 7.195, 6.666], [3.983, 4.034, 10.046], [7.021, 6.467, 10.643], [1.213, 2.625, 12.754], [5.585, 6.609, 8.181], [2.811, 0.039, 6.532], [2.007, 3.451, 11.639], [9.612, 7.793, 6.947], [8.996, 4.578, 7.822], [4.389, 8.449, 6.734], [5.712, 3.369, 8.034], [10.214, 8.069, 11.666], [4.161, 0.052, 24.185], [0.42, 1.855, 16.986], [5.633, 0.053, 22.801], [2.822, 0.11, 20.511], [2.868, 8.809, 24.558], [8.153, 7.051, 22.606], [2.834, 7.339, 16.128], [6.998, 8.794, 20.966], [0.294, 1.778, 18.996], [8.156, 3.552, 22.607], [9.854, 7.787, 17.651], [4.161, 3.552, 24.188], [6.745, 5.305, 23.092], [4.849, 6.754, 19.997], [8.453, 3.655, 20.455], [5.628, 7.053, 22.798], [0.062, 1.802, 24.609], [0.061, 8.803, 24.611], [5.712, 1.951, 19.136], [7.716, 9.78, 15.926], [8.233, 0.104, 20.406], [4.485, 1.173, 17.69], [1.698, 7.333, 18.919], [2.908, 0.053, 22.6], [5.309, 8.801, 24.614], [7.258, 7.042, 18.892], [9.413, 3.552, 24.189], [4.614, 3.796, 19.385], [1.494, 5.307, 23.086], [1.623, 1.822, 20.943], [9.584, 5.404, 20.246], [0.553, 5.866, 13.532], [1.498, 1.804, 23.085], [0.377, 7.055, 22.796], [1.725, 10.256, 15.663], [6.748, 1.802, 23.094], [4.018, 9.107, 20.0], [9.447, 1.856, 20.581], [5.782, 8.539, 19.329], [8.398, 6.947, 20.576], [5.633, 3.553, 22.801], [7.041, 5.288, 20.933], [1.497, 8.805, 23.084], [0.382, 0.054, 22.795], [0.059, 5.304, 24.611], [5.306, 5.304, 24.614], [1.673, 8.845, 20.986], [2.952, 3.412, 20.439], [9.411, 7.053, 24.188], [8.159, 0.046, 22.608], [2.19, 5.297, 20.824], [7.058, 3.553, 18.995], [2.412, 4.707, 16.438], [5.972, 10.498, 16.638], [2.906, 3.555, 22.604], [9.416, 0.05, 24.187], [8.119, 5.305, 24.562], [8.122, 1.805, 24.563], [0.32, 8.899, 19.009], [2.866, 5.308, 24.557], [5.737, 8.618, 17.338], [6.955, 1.774, 20.9], [6.746, 8.803, 23.091], [2.901, 7.062, 22.602], [0.38, 3.555, 22.796], [2.869, 1.805, 24.557], [4.158, 7.054, 24.186], [5.309, 1.802, 24.614], [2.938, 7.194, 20.462], [1.847, 3.199, 18.783], [8.119, 8.802, 24.564], [5.874, 5.321, 18.845], [9.684, 4.469, 14.108], [4.523, 5.504, 15.044], [8.091, 3.501, 16.922], [1.358, 7.142, 12.358], [6.622, 10.491, 19.029], [6.915, 1.854, 17.067], [1.594, 0.08, 18.898], [8.736, 2.863, 15.084], [7.825, 7.371, 16.374], [9.438, 5.246, 15.957], [2.609, 2.146, 16.351], [9.497, 3.449, 18.494], [2.999, 8.974, 14.976], [4.579, 10.173, 15.229], [9.484, 8.682, 20.474], [6.945, 5.132, 17.026], [9.48, 10.02, 13.298], [9.508, 0.08, 18.757], [1.925, 1.169, 12.769], [0.594, 5.417, 17.899], [9.703, 0.507, 15.338], [4.172, 1.594, 20.459]]}, "structure_after_r2SCAN": {"cell_angstrom": [10.5, 10.5, 30.0], "elements": "O Si Si Si O O O Si O O O Si Si O Si O Si Si Si O Si O O Si O O O Si Si O O O O O Si O O Si O O Si O O O O Si O O Si O O O O Si O Si O O O Si Si O O Si O O O O O O O O Hf O O Hf O O O O Hf O O Hf Hf O Hf O O O Hf O Hf O O O O O Hf O Hf O O O Hf O O Hf O O Hf Hf O O Hf O O O O Hf Hf O O O O Hf O Hf O O Hf O O O Hf O O O Hf O Hf O O Hf Zr O Zr Zr O O O O Ac O Ac O Zr O O O O O O Ac Ac O", "tags": "1110001111100100011011100101100111000101100000110010101100000111001000012121221112122112221111122121211122121111212222112211112222121122222211211111111111111111111111", "positions_angstrom": [[2.253, 5.983, 10.941], [4.383, 6.058, 13.454], [6.385, 7.385, 9.41], [1.159, 3.825, 6.174], [6.919, 7.622, 6.19], [6.469, 1.469, 6.412], [10.034, 3.927, 10.0], [9.48, 2.564, 10.726], [1.872, 9.169, 13.083], [8.112, 9.915, 10.977], [4.227, 5.961, 17.552], [8.874, 3.632, 6.5], [10.361, 4.846, 8.675], [4.02, 4.787, 12.519], [3.841, 4.795, 5.978], [1.033, 4.197, 7.761], [7.846, 0.888, 7.089], [7.412, 0.674, 10.237], [4.66, 9.877, 10.15], [4.77, 3.497, 5.579], [7.276, 6.524, 12.258], [10.087, 1.178, 10.174], [3.817, 10.126, 11.526], [8.081, 8.376, 7.074], [1.217, 0.791, 8.411], [7.865, 7.97, 12.719], [1.856, 8.238, 7.592], [2.288, 10.308, 12.022], [0.474, 10.492, 9.552], [8.982, 2.022, 6.793], [10.392, 9.069, 9.044], [8.226, 5.339, 12.837], [5.362, 8.416, 10.141], [5.888, 6.509, 13.1], [2.26, 1.358, 7.308], [3.602, 4.779, 7.577], [3.718, 9.927, 8.802], [8.958, 9.04, 12.108], [2.317, 4.683, 5.386], [7.899, 2.165, 10.796], [3.05, 4.614, 11.239], [7.567, 8.204, 8.633], [1.594, 2.268, 6.16], [10.159, 4.002, 5.548], [4.715, 6.122, 5.657], [6.066, 3.047, 6.462], [3.296, 7.243, 13.322], [5.794, 0.532, 10.258], [0.318, 7.854, 8.068], [0.245, 6.421, 8.841], [1.47, 10.026, 10.7], [8.157, 9.908, 6.533], [0.96, 3.148, 14.225], [4.162, 3.597, 8.52], [10.067, 2.73, 12.257], [3.354, 5.904, 16.213], [7.372, 3.883, 5.938], [3.384, 2.216, 8.121], [7.768, 0.681, 8.674], [3.17, 9.232, 7.425], [5.41, 7.195, 6.666], [3.968, 4.026, 10.043], [6.99, 6.471, 10.626], [1.165, 2.642, 12.719], [5.585, 6.609, 8.181], [2.811, 0.039, 6.532], [1.968, 3.474, 11.618], [9.612, 7.793, 6.947], [8.996, 4.578, 7.822], [4.389, 8.449, 6.734], [5.712, 3.369, 8.034], [10.173, 8.071, 11.599], [3.928, 0.139, 24.086], [0.152, 1.957, 16.904], [5.4, 0.14, 22.701], [2.582, 0.191, 20.406], [2.635, 8.897, 24.458], [7.92, 7.138, 22.506], [2.615, 7.349, 16.026], [6.757, 8.872, 20.876], [0.06, 1.863, 18.888], [7.923, 3.639, 22.508], [9.627, 7.83, 17.643], [3.928, 3.64, 24.088], [6.512, 5.392, 22.992], [4.629, 6.844, 19.911], [8.234, 3.749, 20.355], [5.395, 7.141, 22.699], [-0.171, 1.889, 24.509], [-0.172, 8.891, 24.511], [5.497, 2.033, 19.078], [7.456, 9.814, 15.75], [8.018, 0.176, 20.31], [4.343, 1.294, 17.598], [1.527, 7.454, 18.814], [2.674, 0.14, 22.5], [5.076, 8.888, 24.514], [7.013, 7.134, 18.791], [9.18, 3.639, 24.089], [4.408, 3.882, 19.333], [1.261, 5.394, 22.987], [1.386, 1.902, 20.861], [9.354, 5.503, 20.202], [0.515, 5.92, 13.496], [1.265, 1.892, 22.985], [0.144, 7.143, 22.696], [1.485, 10.258, 15.638], [6.515, 1.89, 22.994], [3.788, 9.194, 19.918], [9.2, 1.941, 20.489], [5.545, 8.625, 19.221], [8.16, 7.046, 20.466], [5.4, 3.641, 22.702], [6.807, 5.377, 20.838], [1.264, 8.892, 22.984], [0.149, 0.141, 22.695], [-0.174, 5.391, 24.511], [5.073, 5.391, 24.514], [1.428, 8.937, 20.891], [2.727, 3.49, 20.334], [9.178, 7.14, 24.088], [7.926, 0.134, 22.508], [1.962, 5.383, 20.707], [6.85, 3.616, 18.899], [2.26, 4.723, 16.343], [5.785, 10.588, 16.539], [2.672, 3.642, 22.504], [9.183, 0.138, 24.088], [7.886, 5.392, 24.462], [7.889, 1.892, 24.463], [0.107, 8.979, 18.932], [2.632, 5.396, 24.458], [5.478, 8.726, 17.24], [6.714, 1.845, 20.832], [6.513, 8.89, 22.992], [2.668, 7.149, 22.502], [0.147, 3.642, 22.696], [2.636, 1.893, 24.457], [3.925, 7.142, 24.087], [5.076, 1.89, 24.514], [2.728, 7.285, 20.362], [1.638, 3.261, 18.696], [7.886, 8.889, 24.464], [5.663, 5.395, 18.761], [9.617, 4.513, 14.077], [4.408, 5.589, 15.003], [7.924, 3.581, 16.829], [1.331, 7.162, 12.3], [6.43, 10.57, 18.937], [6.824, 1.898, 16.945], [1.39, 0.171, 18.787], [8.573, 2.966, 14.972], [7.622, 7.42, 16.263], [9.283, 5.304, 15.898], [2.417, 2.132, 16.246], [9.296, 3.563, 18.445], [2.813, 9.042, 14.968], [4.324, 10.336, 15.169], [9.255, 8.766, 20.402], [6.743, 5.183, 16.951], [9.478, 10.057, 13.205], [9.299, 0.152, 18.682], [1.921, 1.207, 12.749], [0.449, 5.488, 17.838], [9.452, 0.598, 15.261], [3.934, 1.667, 20.356]]}, "run_times": ["melt and quench of 2 cells with the learned potential PET-MAD, 64 runs (166 atoms): 3,029 to 5,940 s each on 4 vCPUs (AMD EPYC, Intel Xeon).", "r²SCAN relaxation, 128 runs (166 atoms): 300 to 3,095 s each on 16 vCPUs (AMD EPYC, Intel Xeon).", "HSE06 single point, 4 runs (166 atoms): 790 to 1,558 s each on 16 vCPUs (AMD EPYC, Intel Xeon)."]}